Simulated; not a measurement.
{"formula": "BaPdS2", "space_group": "Cmcm", "property": "Seebeck coefficient against doping and temperature", "of": {"carriers": "electrons"}, "method": {"name": "Boltzmann equation at a constant relaxation time, on HSE06's bands with spin–orbit coupling, as our own script fitted them to its levels and r²SCAN's", "program": "The DFT code and BoltzTraP2 26.3.1", "known_error": "In our tests on 16 doped crystals with gaps under 1 eV in r²SCAN, it missed 66 measured coefficients by 20 μV/K in the median, and nine in ten by under 70."}, "notes": ["BoltzTraP2 interpolated the bands from 283 k-points that symmetry leaves distinct, and misses further points near the edges by about 1 meV.", "Each mass is that of one parabolic band with as many electrons and the same conductivity or Seebeck coefficient. Those are of the electrons alone, and count the undoped crystal's own among them.", "The values without an axis are for grains of all orientations side by side.", "While one sign of carrier conducts, the coefficient depends on how the relaxation time changes with energy, and not on its length. The second set of values has scattering in proportion to the density of states, which in doped crystals missed measurements by more, nearly always falling short, and sometimes had the wrong sign.", "Doping only moves the Fermi level in the static crystal's bands, which is crude at 10²¹ per cm³. Phonon drag and polarons are left out, and whether the crystal can be so doped or so heated isn't calculated."], "caution": "Some of these results are doubtful; see the notes after them.", "structure": {"cell": {"a": 6.782, "b": 10.663, "c": 5.6}, "sites": [["Ba", "4c", 0, 0.3496, 0.25], ["Pd", "4a", 0, 0, 0], ["S", "8g", 0.2374, 0.0965, 0.25]], "relaxed_in": "r²SCAN+rVV10", "starting_structure": "a calculated one from the Materials Project"}, "values": {"net_doping_per_cm3": [1e+18, 1e+19, 1e+20, 1e+21], "seebeck_coefficient_microvolt_per_K": {"300 K": [-411, -220, -77, -68], "600 K": [-525, -331, -173, -105], "900 K": [-616, -429, -254, -129]}, "seebeck_coefficient_with_scattering_by_density_of_states_microvolt_per_K": {"300 K": [-356, -170, -38, -19], "600 K": [-446, -252, -80, -20], "900 K": [-508, -314, -131, -38]}, "seebeck_coefficient_by_axis_microvolt_per_K": {"a": {"300 K": [-408, -217, -75, -79], "600 K": [-530, -337, -187, -117], "900 K": [-641, -449, -276, -142]}, "b": {"300 K": [-414, -223, -80, -39], "600 K": [-518, -323, -154, -68], "900 K": [-592, -397, -216, -90]}, "c": {"300 K": [-411, -220, -77, -68], "600 K": [-526, -332, -173, -107], "900 K": [-612, -431, -256, -131]}}, "conductivity_over_relaxation_time_1e18_per_ohm_m_s": {"300 K": [0.055, 0.54, 4.8, 37], "600 K": [0.049, 0.49, 4.5, 35], "900 K": [0.044, 0.43, 4.0, 33]}, "conductivity_over_relaxation_time_by_axis_1e18_per_ohm_m_s": {"a": {"300 K": [0.042, 0.41, 3.5, 35], "600 K": [0.038, 0.37, 3.4, 34], "900 K": [0.035, 0.35, 3.4, 32]}, "b": {"300 K": [0.035, 0.35, 3.3, 16], "600 K": [0.032, 0.32, 2.9, 15], "900 K": [0.026, 0.25, 2.3, 13]}, "c": {"300 K": [0.087, 0.86, 7.7, 59], "600 K": [0.078, 0.77, 7.1, 57], "900 K": [0.07, 0.68, 6.5, 54]}}, "undoped_seebeck_coefficient_microvolt_per_K": {"600 K": -503, "900 K": -366}, "undoped_seebeck_coefficient_with_scattering_by_density_of_states_microvolt_per_K": {"600 K": -965, "900 K": -635}, "undoped_seebeck_coefficient_by_axis_microvolt_per_K": {"a": {"600 K": -797, "900 K": -659}, "b": {"600 K": -1081, "900 K": -734}, "c": {"600 K": -246, "900 K": -174}}, "undoped_conductivity_over_relaxation_time_1e18_per_ohm_m_s": {"600 K": 8.2e-05, "900 K": 0.0068}, "undoped_conductivity_over_relaxation_time_by_axis_1e18_per_ohm_m_s": {"a": {"600 K": 5.4e-05, "900 K": 0.0045}, "b": {"600 K": 4e-05, "900 K": 0.0031}, "c": {"600 K": 0.00015, "900 K": 0.013}}, "undoped_carriers_of_each_sign_per_cm3": {"600 K": 1300000000000000.0, "900 K": 1.2e+17}, "fermi_level_above_the_conduction_band_bottom_eV": {"300 K": [-0.06, 0.01, 0.13, 0.35], "600 K": [-0.18, -0.05, 0.1, 0.33], "900 K": [-0.33, -0.15, 0.04, 0.31]}, "conductivity_mass_in_electron_masses": {"300 K": [0.51, 0.52, 0.58, 0.77], "600 K": [0.57, 0.58, 0.63, 0.8], "900 K": [0.66, 0.66, 0.7, 0.85]}, "seebeck_mass_in_electron_masses": {"300 K": [0.53, 0.53, 0.58, 2.3], "600 K": [0.64, 0.65, 0.81, 1.9], "900 K": [0.92, 0.94, 1.1, 1.7]}, "highest_power_factor_over_relaxation_time_1e10_W_per_m_K2_s": {"300 K": 17, "600 K": 39, "900 K": 55}, "doping_at_that_power_factor_per_cm3": {"300 K": 8e+20, "600 K": 9e+20, "900 K": 9e+20}, "seebeck_coefficient_at_that_power_factor_microvolt_per_K": {"300 K": -75, "600 K": -108, "900 K": -136}, "with_a_coefficient_of_at_least_100_microvolt_per_K": {"highest_power_factor_over_relaxation_time_1e10_W_per_m_K2_s": {"300 K": 3.1}, "doping_at_that_power_factor_per_cm3": {"300 K": 4e+19}, "seebeck_coefficient_at_that_power_factor_microvolt_per_K": {"300 K": -128}}, "gap_of_these_bands_eV": 1.19}, "ground_state": {"method": "r²SCAN+rVV10", "program": "dft", "energy_above_hull_meV_per_atom": 15, "magnetic_order": "none"}, "notes_on_the_results": {"notes": ["The bands are r²SCAN's, corrected by a fit to HSE06's own levels at 42 k-points. Near the edges the fit misses a point that is left out of it by about 6 meV, on average.", "The bands have a gap of 1.19 eV, against a gap of 0.32 eV in r²SCAN with spin–orbit coupling.", "Within 0.3 eV of their bottom, the conduction bands have minima at Γ (one valley) and at a point near k = (0.49, 0.1, 0.29) (4 valleys, 0.29 eV higher). Here k is in the reciprocal axes of the conventional cell. Valleys with a barrier of under 15 meV between them count as one.", "The undoped values hang on the gap, and the coefficient above all on the assumption that electrons and holes have the same relaxation time. At 600 K they hold only for a perfect crystal, since a real one's defects can outnumber so few carriers. At 600 K the coefficient can be tens of μV/K off, since the sums count no state over 18 kT from the Fermi level. At 300 K the gap is too wide for the sums to give them.", "The highest power factor is sought among the dopings of 10¹⁷ to 10²¹ per cm³ that give the coefficient the carriers' own sign, and leave the Fermi level within 0.5 eV of the gap. At 300 K its coefficient is under 100 μV/K in size, so the carriers' own conduction of heat would leave a poor thermoelectric.", "The remaining notes are on the crystal's structure and ground state.", "In r²SCAN+rVV10, a gap as narrow as this crystal's is often half the real one, or less."]}, "run_times": {"this_property": ["r²SCAN single point, 2 runs (8 atoms): 9 s (48 k-points) and 11 s (192 k-points) on 4 vCPUs (AMD EPYC).", "r²SCAN single point with band energies, 2 runs (8 atoms, 120 k-points): 11 s (bands at 4 k-points) and 20 s (bands at 108 k-points) on 4 vCPUs (AMD EPYC).", "r²SCAN+SOC single point with band energies, 6 runs (8 atoms, 105 k-points): from 9 s (bands at 12 k-points) to 30 s (bands at 90 k-points) on 16 vCPUs (AMD EPYC), summing to 2.0 min.", "Gaussian-process model of a hybrid's correction to the bands, 3 runs: 2 s each on 4 vCPUs (Intel Xeon), summing to 6 s.", "HSE06+SOC single point with band energies, 2 runs (8 atoms, 36 k-points, light settings): 92 s (bands at 12 k-points) and 1.7 min (bands at 18 k-points) on 16 vCPUs (AMD EPYC).", "BoltzTraP2, band interpolation and Boltzmann transport (8 atoms, 7 bands, 283 irreducible k-points): 5 s on 4 vCPUs (Intel Xeon).", "BoltzTraP2, band interpolation and search for valleys (8 atoms, 7 bands, 283 irreducible k-points): 4 s on 4 vCPUs (Intel Xeon).", "Together these used 88 vCPU-minutes."]}}